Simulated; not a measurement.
{"formula": "Eu(BH4)2", "space_group": "Pbcn", "property": "surface energy and band edges", "of": {"face": "(0 0 1)", "termination": "H, with H at 0.57 Å beneath it as cut"}, "method": {"name": "r²SCAN on a slab, with HSE06 for the band edges that are marked so", "program": "our DFT code", "known_error": "Magnets with a gap are untested, and on ten faces of other crystals ionisation energies were on average 0.8 eV too low in r²SCAN and 0.4 eV off in HSE06, and up to 1.7 and 1.1 too low."}, "notes": ["The slab was started in the crystal's magnetic order, and no other was tried at the face.", "The moments are sizes, for each element's outermost atoms, however deep those lie. Each is within a sphere whose radius is about 0.4 of its atom's shortest bond, so a change in that bond at the face changes the value by that alone.", "The cut isn't flat, but goes round some atoms.", "The cut breaks 7.0 Eu–H (2.50 Å) bonds per nm², besides 7.0 Eu–H (2.84 Å) contacts, for the two new faces together.", "The slab's atoms weren't shaken in DFT, so any distortion that orders the orbitals at the face may have been missed. In our tests with a U on six faces whose ions have a choice of orbitals, shaking lowered two surface energies, by 12 and 23%.", "The slab is bare and stoichiometric. A learned potential (PET-OMat) chose its cut and starting positions, from which r²SCAN relaxed it, with its middle held. A reconstruction may have been missed.", "The remaining notes are on the crystal's structure and ground state.", "r²SCAN can make the volume of a compound of divalent Eu 5% too small.", "r²SCAN puts europium's filled 4f states too high, so the real gap may be much wider than r²SCAN's.", "r²SCAN can choose the wrong magnetic order, or give one to a crystal that really has none."], "caution": "The crystal's structure or ground state is in some doubt; see the notes after the results.", "structure": {"cell": {"a": 6.654, "b": 8.569, "c": 7.368}, "sites": [["Eu", "4c", 0, 0.1362, 0.25], ["B", "8d", 0.2546, 0.4009, 0.0938], ["H", "8d", 0.1662, 0.319, 0.985], ["H", "8d", 0.2843, -0.0372, 0.5622], ["H", "8d", 0.2094, 0.3734, 0.2509], ["H", "8d", 0.0637, 0.1228, 0.5838]], "relaxed_in": "r²SCAN", "starting_structure": "a calculated one from the Materials Project", "slab": {"atoms": 132, "thickness_A": 22.1, "surface_cell": {"a": 6.65, "b": 8.57, "gamma": 90.0}}}, "values": {"surface_energy_J_per_m2": 0.16, "ionisation_energy_eV": 4.05, "electron_affinity_eV": 2.54, "ionisation_energy_hse06_eV": 5.82, "electron_affinity_hse06_eV": 2.2, "gap_at_face_eV": 1.51, "tensile_surface_stress_averaged_over_directions_N_per_m": 0.3, "outer_atoms_move_out_from_slab_middle_A": {"H": -0.23}, "moment_within_spheres_of_topmost_atoms_μB": {"Eu": 6.75}, "their_moment_within_spheres_in_the_crystal_μB": {"Eu": 6.75}}, "ground_state": {"method": "r²SCAN", "program": "our DFT code", "energy_above_hull_meV_per_atom": 6, "magnetic_order": "ferromagnetic"}, "notes_on_the_results": {"notes": ["The band edges in HSE06 rest on its gap for the crystal, of 3.62 eV. With divalent europium this gap depends on the code: VASP's is usually about 0.3 eV narrower than our DFT code's.", "The remaining notes are on the crystal's structure and ground state.", "The crystal lies 6 meV per atom above another structure of this formula, one built by analogy with a form of CaB₂H₈, in space group C2/c."]}, "run_times": {"this_property": ["The learned potential PET-OMat, first guess at the structure, which DFT may not use (44 atoms): 14 s on 4 vCPUs (AMD EPYC).", "The learned potential PET-OMat, screening and relaxations of candidate slabs, 4 runs: from 3.1 min (at most 96 atoms, 1 face) to 19 min (at most 200 atoms, 7 faces) on 16 vCPUs, summing to 36 min.", "Our DFT code, r²SCAN relaxation in a fixed cell, 5 runs (spin-polarised, cell with vacuum): from 46 s (88 atoms, 9 k-points, 5 steps) to 96 s (132 atoms, 6 k-points, 7 steps) on 16 vCPUs (AMD EPYC), summing to 6.2 min.", "Our DFT code, r²SCAN single point, 10 runs (spin-polarised): from 9 s (44 atoms, 36 k-points) to 52 s (132 atoms, 12 k-points, cell with vacuum) on 16 vCPUs (AMD EPYC), summing to 4.8 min.", "Our DFT code, r²SCAN single point with band energies, 3 runs (spin-polarised): from 9 s (44 atoms, 24 k-points, bands at 1 k-point) to 1.8 min (132 atoms, 12 k-points, bands at 16 k-points, cell with vacuum) on 16 vCPUs (AMD EPYC), summing to 3.7 min.", "Our DFT code, HSE06 single point with band energies (44 atoms, 24 k-points, bands at 1 k-point, spin-polarised): 53 s on 16 vCPUs (AMD EPYC).", "Our DFT code, HSE06 single point, 2 runs (88 atoms, 4 k-points, spin-polarised, cell with vacuum): 78 s to 2.1 min each on 16 vCPUs (AMD EPYC).", "Together these used 15 vCPU-hours.", "These runs were for 3 cuts of its faces together."]}}